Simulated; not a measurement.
{"formula": "MnAuF6", "space_group": "C2/c", "property": "orbital make-up of the electronic states", "method": {"name": "r²SCAN+U (U = 1.7 eV on Mn), with Löwdin's projections of the states", "program": "our DFT code", "known_error": "In our tests on eleven compounds of Cr to Ni, VASP's U, which acts on other orbitals than our DFT code's, gave the d states 1 to 9 points more of the valence edge, in one made the lowest empty state another band's, and moved the d states' centre up by up to 0.4 eV and the anion's p down by up to 0.6 in the five where those were compared, while another choice of orbitals often changes a share by 10 to 60% of itself."}, "notes": ["Our DFT code projects the states on free atoms' orbitals, made orthogonal by Löwdin's method, and our own script averages over energy, so counts and shares are approximate.", "A shell's centre is the mean energy of the middle 80% of its filled states, over all its element's atoms, and its marks are the means around their 10% and 90% points. Its count includes its share of the bonds, so a formally empty shell has one too.", "What a shell has below the lowest energy that is counted, as in the 2s bands of N, O and F, is left out, so its count can be short.", "Energies are from the valence-band top, and states are counted down to −12 eV. A shell may have gaps between its marks, so its centre is a mean and needn't be a level. Weight in a distant band can pull a mark far out, and the centre too.", "The U lowers the filled states of the shell that it acts on and raises the empty ones, so these figures depend on its size.", "The shares of the highest filled and the lowest empty state are means over any states that are degenerate with them. Those within 0.3 eV can differ, since a flatter band nearby can outweigh that state.", "The rest of the states lies in shells that aren't named, such as most elements' outer s, or in no orbital, as between the atoms. Most metals' empty p shells aren't projected on, so their neighbours' counts and shares take in part of that weight.", "These states are calculated without spin–orbit coupling, which would split Au 5d.", "The remaining notes are on the crystal's structure and ground state.", "r²SCAN+U can choose the wrong magnetic order, or give one to a crystal that really has none."], "caution": "The crystal's structure or ground state is in some doubt; see the notes after the results.", "structure": {"cell": {"a": 4.946, "b": 8.89, "c": 9.842, "beta": 94.26}, "sites": [["Mn", "4e", 0, 0.3713, 0.25], ["Au", "4a", 0, 0, 0], ["F", "8f", 0.168, 0.2365, 0.3559], ["F", "8f", 0.1686, 0.4757, 0.8585], ["F", "8f", 0.2137, 0.1249, 0.861]], "relaxed_in": "r²SCAN+U (U = 1.7 eV on Mn)", "starting_structure": "a calculated one from the Alexandria database"}, "values": {"filled_shells": {"Mn 3d": {"electrons_per_atom": 4.6, "centre_eV": -4.98, "lower_mark_eV": -6.7, "upper_mark_eV": -2.0}, "Au 5d": {"electrons_per_atom": 9.1, "centre_eV": -2.49, "lower_mark_eV": -5.8, "upper_mark_eV": -1.0}, "F 2p": {"electrons_per_atom": 5.6, "centre_eV": -4.09, "lower_mark_eV": -6.4, "upper_mark_eV": -2.1}}, "shares_within_0.3_eV_of_the_valence_band_top_percent": {"Au 5d": 50, "F 2p": 41, "Mn 3d": 5, "the rest": 4}, "shares_within_0.3_eV_of_the_conduction_band_bottom_percent": {"Au 5d": 60, "F 2p": 21, "Mn 3d": 14, "the rest": 5}, "shares_of_the_highest_filled_state_percent": {"Au 5d": 51, "F 2p": 44, "Mn 3d": 3, "the rest": 3}, "shares_of_the_lowest_empty_state_percent": {"Au 5d": 62, "F 2p": 17, "Mn 3d": 16, "the rest": 5}}, "ground_state": {"method": "r²SCAN+U", "program": "our DFT code", "energy_above_hull_meV_per_atom": 40, "magnetic_order": "antiferromagnetic"}, "notes_on_the_results": {"notes": ["The remaining notes are on the crystal's structure and ground state.", "The crystal's relaxation began in space group P-31c with 16 atoms in the primitive cell, and didn't keep that symmetry.", "Against the structure on which the magnetic orders were first compared, the lowest one's relaxation strains the crystal by up to 5.2% and shifts atoms by up to 0.46 Å.", "The crystal has moments on Au, which has no U, and in our tests on such compounds the gap in r²SCAN+U was typically a third of HSE06's."]}, "run_times": {"this_property": ["Our DFT code, r²SCAN+U single point with density of states (32 atoms, 72 k-points, 462-point k-mesh for the density of states, spin-polarised): 2.0 min on 16 vCPUs (AMD EPYC)."]}}